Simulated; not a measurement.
{"formula": "SbTeI", "space_group": "C2/m", "property": "relaxed structure and ground state", "method": {"name": "BEEF-vdW", "program": "VASP 6.6.1", "in_general": "The crystal is relaxed with density functional theory in VASP, a plane-wave PAW code, using BEEF-vdW, a nonlocal van der Waals functional that was trained on molecules, solids and surfaces, with spin. DFT starts from a learned potential's guess (PET-MAD or PET-OMat) where that lies near the starting structure, and from the starting structure too where the guess goes far. A few collinear magnetic orders are tried wherever a moment survives, and the relaxation keeps the starting symmetry unless such an order lowers it. All this is at 0 K, for perfectly ordered crystals, without zero-point energy, spin–orbit coupling or a Hubbard U. VASP gives the energies, forces and stresses, and our own optimiser moves the atoms and the cell, with the stress corrected for the finite cutoff.", "caveats": ["Spin–orbit coupling, which is left out, may narrow this gap. In our tests on 207 iodides, pooled over methods from PBE and r²SCAN to hybrids and G₀W₀, it took 0.2 eV off the gap in the median, and up to 0.5.", "It is sometimes given in P-1, a subgroup of this structure's C2/m."]}, "values": {"volume_Å3_per_atom": 40.48, "density_g_per_cm3": 5.14, "formation_energy_eV_per_atom": -0.243, "band_gap_eV": 0.97, "least_direct_gap_eV": 1.16, "magnetic_order": "none"}, "structure": {"cell": {"a": 14.881, "b": 4.346, "c": 9.876, "beta": 130.49}, "sites": [["Sb", "4i", 0.1325, 0, 0.2615], ["Te", "4i", 0.1834, 0, 0.5964], ["I", "4i", 0.4278, 0, 0.1371]], "relaxed_in": "BEEF-vdW", "starting_structure": "a measured one from the Crystallography Open Database", "before_relaxation": {"space_group": "C2/m", "cell": {"a": 13.676, "b": 4.228, "c": 9.194, "beta": 128.59}, "sites": [["Sb", "4i", 0.1342, 0, 0.2534], ["Te", "4i", 0.174, 0, 0.5944], ["I", "4i", 0.4184, 0, 0.1365]]}}, "measured": ["Measured at an unlisted temperature: a = 13.676 Å, b = 4.228 Å, c = 9.194 Å and β = 128.59° (Ibanez et al., Journal of Solid State Chemistry, 1983; COD 1008205). The relaxed volume is 16.9% larger. In the measured cell, the relaxed fractional coordinates put every atom within 0.13 Å of its measured place."], "notes_on_the_results": {"notes": ["Relaxed SbTeI: space group C2/m, 6 atoms in the primitive cell, 40.48 Å³ per atom, 5.14 g/cm³", "Neighbours: Sb has 3 Te (1 at 2.87 and 2 at 3.03 Å) and 2 I at 3.26 Å [SbTe₃I₂ square pyramid]. Te has 3 Sb (1 at 2.87 and 2 at 3.03 Å). I has 2 Sb at 3.26 Å (83° apart). The shortest Sb–Sb distance is 3.97 Å.", "The strongest bonds, judged by their lengths, form chains, and the shortest contact between those is Sb–Sb at 3.97 Å.", "Formation energy: −0.243 eV per atom, from rhombohedral Sb (space group R-3m), trigonal Te (space group P3_121) and solid I₂ (space group Cmce).", "Magnetism: no moments survive from a start with parallel spins.", "Band gap (BEEF-vdW): 0.97 eV, indirect, from a point near k = (0, 0.12, 0.03) to the zone-boundary point k = (0, 0, 0.5). The least direct gap is 1.16 eV, at the zone-boundary point k = (1, 0, −0.5). Spin–orbit coupling, which is left out, may narrow this gap. In our tests on 207 iodides, pooled over methods from PBE and r²SCAN to hybrids and G₀W₀, it took 0.2 eV off the gap in the median, and up to 0.5. Here k is in the reciprocal axes of the conventional cell."]}, "run_times": {"this_calculation": ["VASP, BEEF-vdW single point (6 atoms, 24 k-points, spin-polarised, light settings): 43 s on 16 vCPUs (AMD EPYC).", "The learned potential PET-OMat, finite-difference Hessian to precondition DFT's relaxation, 2 runs (6 atoms): 9 s each on 4 vCPUs (AMD EPYC).", "VASP, BEEF-vdW relaxation, 2 runs (6 atoms): 3.4 min (81 k-points, 3 steps) and 4.1 min (48 k-points, 5 steps) on 16 vCPUs (AMD EPYC).", "VASP, BEEF-vdW single point with band energies (6 atoms, 40 k-points, bands at 129 k-points): 2.4 min on 16 vCPUs (AMD EPYC).", "Together these used 2.9 vCPU-hours."]}}